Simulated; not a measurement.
{"formula": "Cs2TlIrI6", "space_group": "Fm-3m", "property": "effective masses", "method": {"name": "r²SCAN+rVV10 without spin–orbit coupling or phonons, as the bare bands' conductivity masses, averaged over each edge's carriers at 300 K", "program": "The DFT code and BoltzTraP2 26.3.1", "known_error": "Without spin–orbit coupling, masses in compounds of Tl, Pb, Bi, Po or At can be far off, and in our tests on two lead chalcogenides were about four times the measured ones or more."}, "notes": ["The distance to the next band is the least at one k-point, among the states within 0.1 eV of the edge.", "Spin–orbit coupling on its heavy atoms can change the masses markedly.", "Spin–orbit coupling splits a degenerate valence top, and in our tests on nine cubic crystals made the holes' density-of-states mass 1.8 times lighter.", "Coordinates of k are in the reciprocal axes of the conventional cell.", "The remaining notes are on the crystal's structure and ground state.", "In our tests on compounds of Rh, Ir, Pd, Pt or Au with oxygen or a halogen, the gap in r²SCAN+rVV10 was typically 30 to 50% narrower than HSE06's, which may itself be too wide.", "With spin–orbit coupling a gap in r²SCAN+rVV10 is usually too narrow, so it needn't be nearer the real one than the gap without."], "caution": "Some of these results are doubtful; see the notes after them.", "structure": {"cell": {"a": 11.817}, "sites": [["Cs", "8c", 0.25, 0.25, 0.25], ["Tl", "4a", 0, 0, 0], ["Ir", "4b", 0.5, 0.5, 0.5], ["I", "24e", 0.2728, 0, 0]], "relaxed_in": "r²SCAN+rVV10", "starting_structure": "a calculated one from the Alexandria database"}, "values": {"electron_mass_mₑ": 0.38, "electron_density_of_states_mass_mₑ": 3.5, "effective_density_of_conduction_states_at_300_K_per_cm3": 1.6e+20, "conduction_bottom_at": "near k = (0.48, 0.48, 0)", "distance_to_the_next_conduction_band_eV": 0.0, "hole_mass_mₑ": 2.7, "hole_density_of_states_mass_mₑ": 11, "effective_density_of_valence_states_at_300_K_per_cm3": 8.7e+20, "valence_top_at": "X", "distance_to_the_next_valence_band_eV": 0.0}, "ground_state": {"method": "r²SCAN+rVV10", "program": "dft", "energy_above_hull_meV_per_atom": 41, "magnetic_order": "none"}, "notes_on_the_results": {"notes": ["Two bands meet at the valence top, to within 5 meV.", "HSE06 puts the valence top at L, so the holes' masses may differ from these."]}, "run_times": {"this_property": ["r²SCAN+rVV10 single point with band energies (10 atoms, 3×3×3 k-mesh, bands at 10 k-points): 7 s on 4 vCPUs (Intel Xeon).", "r²SCAN+rVV10 single point with band energies, 5 runs (10 atoms, 3×3×3 k-mesh): from 10 s (bands at 69 k-points) to 44 s (bands at 320 k-points) on 16 vCPUs (Intel Xeon), summing to 2.3 min.", "BoltzTraP2, band interpolation and Boltzmann transport (10 atoms, 8 bands, 517 irreducible k-points): 15 s on 4 vCPUs (Intel Xeon).", "Together these used 38 vCPU-minutes."]}}